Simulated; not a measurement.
{"formula": "LaCrFeP2", "space_group": "I-4m2", "property": "electric field gradients and quadrupole couplings", "method": {"name": "r²SCAN", "program": "dft", "known_error": "In our tests on 74 crystals, none a known magnet or with a U, 83 quadrupole couplings lay typically 10% from the measured ones, but small ones can be far off, and in four salts with nearly degenerate d orbitals Fe's Mössbauer splittings were mostly 1.6 to 3 times too large."}, "notes": ["The gradients are for atoms at rest. Vzz is the tensor's principal value of largest size. A coupling is the size of eQVzz/h, for the isotope's tabulated quadrupole moment Q (Stone, IAEA, INDC(NDS)-0833, 2021).", "The gradients are those of the magnetic state, whose order, uneven filling of the orbitals or slight distortion can give a site a gradient or an asymmetry that the structure's symmetry forbids. Where it makes a site's atoms differ, the largest is given. An NQR line leaves out the hyperfine field of that order, which would split it.", "The remaining notes are on the crystal's structure and ground state.", "r²SCAN puts the magnetic metals Cr, Fe and Co too low in energy beside many of their compounds, so one that has been made can seem unstable, most of all where that element is among its competing phases.", "r²SCAN can give a metal moments that are too large, or that the real one lacks, and can choose the wrong order."], "caution": "Some of these results are doubtful; see the notes after them.", "values": {"sites": {"La": {"Vzz_1e21_V_per_m2": -6.29, "asymmetry": 0.0, "Vzz_axis": "along c", "isotope": "139La", "quadrupole_coupling_size_MHz": 31.3, "highest_NQR_line_MHz": 6.71}, "Cr": {"Vzz_1e21_V_per_m2": 1.69, "asymmetry": 0.0, "isotope": "53Cr", "quadrupole_coupling_size_MHz": 6.12, "highest_NQR_line_MHz": 3.06}, "Fe": {"Vzz_1e21_V_per_m2": -0.91, "asymmetry": 0.0}, "P": {"Vzz_1e21_V_per_m2": -1.3, "asymmetry": 0.71}}}, "structure": {"cell": {"a": 3.752, "c": 12.025}, "sites": [["La", "2a", 0, 0, 0], ["Cr", "2c", 0, 0.5, 0.25], ["Fe", "2d", 0, 0.5, 0.75], ["P", "4e", 0, 0, 0.3602]], "relaxed_in": "r²SCAN", "starting_structure": "a calculated one from the Alexandria database"}, "ground_state": {"method": "r²SCAN", "program": "dft", "energy_above_hull_meV_per_atom": 125, "magnetic_order": "ferromagnetic"}, "notes_on_the_results": {"notes": ["At Cr, Fe and P, a coarser mesh of k-points may change the gradient by up to a quarter, or by 0.04 × 10²¹ V/m² where it is small."]}, "run_times": {"this_property": ["r²SCAN single point with electric field gradients (5 atoms, 6,561 k-points, spin-polarised): 2.1 min on 16 vCPUs (Intel Xeon).", "r²SCAN single point with electric field gradients (5 atoms, 2,304 k-points, spin-polarised): 2.6 min on 4 vCPUs (Intel Xeon).", "Together these used 44 vCPU-minutes."]}}